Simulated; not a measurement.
{"formula": "ZnIr2Te4", "space_group": "Fd-3m", "property": "spin–orbit splittings at the band edges", "method": {"name": "r²SCAN with spin–orbit coupling", "program": "dft", "known_error": "In our tests on 11 semiconductors with no atom heavier than tellurium, r²SCAN's split-off energies were typically 5% under the measured ones (in Carrier and Wei, arXiv:cond-mat/0403409), while its gaps are usually too narrow, and its spin splittings have had only one test against measurement (Sakano et al., arXiv:1205.3005)."}, "notes": ["The bands, and so the gap, were made self-consistent with spin–orbit coupling, with no atom moved.", "The crystal has an inversion, which with time reversal keeps every level twofold, so no band's spins are split.", "Coordinates of k are in the reciprocal axes of the conventional cell.", "The remaining notes are on the crystal's structure and ground state.", "Without spin–orbit coupling, a narrow gap in r²SCAN+rVV10 of a compound of Sb, Te, Hg or Tl can be too wide as well as too narrow.", "With spin–orbit coupling a gap in r²SCAN+rVV10 is usually too narrow, so it needn't be nearer the real one than the gap without."], "values": {"r²SCAN_gap_without_the_coupling_eV": 0.68, "r²SCAN_gap_with_the_coupling_eV": 0.37, "valence_top_at": "near k = (0.33, 0, 0)", "conduction_bottom_at": "near k = (1, 0.12, 0.12)", "valence_spin_splitting_meV": 0, "valence_spin_splitting_coefficient_α_eV_Å": 0, "conduction_spin_splitting_meV": 0, "conduction_spin_splitting_coefficient_α_eV_Å": 0}, "structure": {"origin_choice": 2, "cell": {"a": 11.193}, "sites": [["Zn", "8a", 0.125, 0.125, 0.125], ["Ir", "16d", 0.5, 0.5, 0.5], ["Te", "32e", 0.2634, 0.2634, 0.2634]], "relaxed_in": "r²SCAN+rVV10", "starting_structure": "a calculated one from the Open Quantum Materials Database"}, "ground_state": {"method": "r²SCAN+rVV10", "program": "dft", "energy_above_hull_meV_per_atom": 48, "magnetic_order": "none"}, "notes_on_the_results": {"notes": ["Without the coupling, neither edge is a threefold level that lies clear of the other bands, so no split-off energy is given."]}, "run_times": {"this_property": ["r²SCAN single point, 2 runs (14 atoms): 6 s (3×3×3 k-mesh) and 12 s (5×5×5 k-mesh) on 4 vCPUs (AMD EPYC).", "r²SCAN single point with band energies, 3 runs (14 atoms, 4×4×4 k-mesh): from 14 s (bands at 6 k-points) to 21 s (bands at 34 k-points) on 4 vCPUs (AMD EPYC), summing to 55 s.", "r²SCAN+SOC single point with band energies (14 atoms, 4×4×4 k-mesh, with a search for the band edges over many further k-points): 18 s on 16 vCPUs (AMD EPYC).", "Together these used 9.7 vCPU-minutes."]}}